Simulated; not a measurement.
{"formula": "Tl2MnSnSe4", "space_group": "I-42m", "property": "magnetic ground state among collinear orders", "method": {"name": "r²SCAN+rVV10", "program": "dft", "known_error": "On insulators without a U in our tests, it told rightly whether a magnet has a net moment or is an antiferromagnet in 124 of 135, missed measured ordered moments by 0.4 μB on average, and gave an order to 9 of 22 that really have none. Its competing phases and elements may have used any of our builds. Put on one zero, their energies agreed within 0.13 meV per atom in nine of ten, but about one magnetic run in fifty ended in another state."}, "notes": ["The moments are spins alone, and a site's is that within a sphere whose radius is about 0.4 of its atom's shortest bond.", "The values with spin–orbit coupling rest on a further run, with no atom moved and the spins started along c. All the others leave it out.", "Without a U, the gap in r²SCAN+rVV10 of a compound with moments on an open d shell can be several times too narrow.", "With spin–orbit coupling a gap in r²SCAN+rVV10 is usually too narrow, so it needn't be nearer the real one than the gap without."], "caution": "Some of these results are doubtful; see the notes after them.", "structure": {"cell": {"a": 8.057, "c": 6.711}, "sites": [["Tl", "4c", 0, 0.5, 0], ["Mn", "2a", 0, 0, 0], ["Sn", "2b", 0, 0, 0.5], ["Se", "8i", 0.1702, 0.1702, 0.253]], "relaxed_in": "r²SCAN+rVV10", "starting_structure": "a calculated one, made by putting other elements into a structure from the Materials Project or the Crystallography Open Database and relaxing it with the learned potential PET-OMat"}, "values": {"magnetic_order": "antiferromagnetic", "kind_of_order_is_decided_in_this_method": true, "net_moment_μB_per_formula_unit": 0.0, "site_moments_μB": {"Mn": [4.32, -4.32]}, "with_spin_orbit": {"sizes_of_spin_moments_μB": {"Mn": 4.31}}, "without_it_on_the_same_k_points": {"sizes_of_spin_moments_μB": {"Mn": 4.32}}, "list_of_orders": [{"order": "the ground state's order (spins opposed in half of the Mn–Mn pairs at 6.61 Å and all at 6.71 Å)", "energy_meV_per_magnetic_atom": -14.2}, {"order": "spins opposed in all of the Mn–Mn pairs at 6.61 Å and none at 6.71 Å", "energy_meV_per_magnetic_atom": -13.8}, {"order": "spins opposed in half of the Mn–Mn pairs at 6.61 Å and none at 6.71 Å", "energy_meV_per_magnetic_atom": -8.6}, {"order": "parallel spins", "energy_meV_per_magnetic_atom": 0}]}, "ground_state": {"method": "r²SCAN+rVV10", "program": "dft", "energy_above_hull_meV_per_atom": 0}, "notes_on_the_results": {"notes": ["By their coarse meshes of k-points, the list's energies can be several meV off.", "Spins are opposed in half of the Mn–Mn pairs at 6.61 Å and in all at 6.71 Å. The spins form alternating (101) layers, 5.2 Å apart. With its spins parallel, the net moment is 5.00 μB per formula unit, which counts the spin outside the spheres too.", "This is the lowest state found from four collinear starts. The list's distances and energies, per Mn, are from rougher runs with fewer k-points, on the structure relaxed from parallel spins. With the two compared states relaxed and with the full k-points, this state lies 14.7 meV per Mn below parallel spins.", "In its magnetic order, a distortion shifts atoms by up to 0.01 Å, which is averaged out in the structure that is given."]}}